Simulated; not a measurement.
{"series": "On LaCl₃(10-10), HL hands one L to one La atom, and leaves with one of the surface's halogen atoms", "what_changes": "the ligand L", "about": "These values are gathered from the members' own records, and the series may have further members that aren't given here. A pair of members is compared in the methods that have both. The methods disagree on it if two put it in opposite orders, each by more than any stated margin, and it's otherwise too close to tell if one is within that margin. Signs are counted likewise. A percentage is null where the mean size is within the margin. Agreement between methods doesn't show that they're right.", "quantities": [{"quantity": "the barrier from the lowest earlier minimum on the surface to the saddle, in eV", "methods_and_checks": ["A model of a step in thermal atomic layer etching. Materials and reagents are varied systematically, so this pair needn't be a known or workable etch. A star marks what is bound to the surface. Each gas is the one written molecule, though some would condense or form dimers, as those of Al and Ga do strongly. Plane-wave PAW DFT on slabs in the DFT code, with no zero-point terms. A learned potential proposed the structures, r²SCAN+rVV10 converged them, and any other method is a single point on those. This sort missed our check against the temperatures at which chlorosilanes begin to exchange Cl for F on fluoride powders, which tests only an order. Over 14 cases, the path's highest point over the free reagent in r²SCAN+rVV10 put 16 of 22 like pairs (73%) in the measured order, where the mark was 75% and chance gives 50%. No other reagent or sort of surface was tested. Si(CH₃)₄, which doesn't react, lay above SiCl₄ on 5 of the 5 fluorides that have both values, where the mark was 5 of 6. No single step's measured barrier was found. RPBE has no dispersion term, so can put a state that dispersion binds, as it does a large adsorbed molecule, far too high. The methods' agreement is therefore also counted without it. A search with twice the effort and another seed led DFT to a highest saddle or a product over 0.1 eV lower in 8 of 28 repeated cases (by up to 1.19 eV), and to another sort of outcome in 3. On bare oxides alone, it found a lower one in 4 of 7. "], "members": [{"member": "HCOO", "note": "Cl* + HCOOH → HCOO* + HCl. H goes to a bridging Cl of the same La atom.", "r²SCAN+rVV10": 1.34, "HSE06-D3(BJ)": 1.4, "rev-vdW-DF2": 1.26, "RPBE": 1.23, "ωB97M-V": 1.49}, {"member": "I", "note": "Cl* + HI → I* + HCl. H goes to a bridging Cl of the same La atom. In r²SCAN+rVV10 this path's own products lie 0.1 eV above the saddle. Its own record lists a doubt. Its saddle is very loose, or another motion's.", "r²SCAN+rVV10": 0.28, "HSE06-D3(BJ)": 0.26, "rev-vdW-DF2": 0.27, "RPBE": 0.16, "ωB97M-V": 0.59}, {"member": "Me₂amd", "note": "No reliable value was found."}, {"member": "acac", "note": "Cl* + Hacac → acac* + HCl. acac is acetylacetonate. H goes to a bridging Cl of the same La atom. In r²SCAN+rVV10 this path's own products lie 0.2 eV above the saddle. In r²SCAN+rVV10 another proposed path, which wasn't followed, has a saddle 0.3 eV lower. Its own record lists a doubt.", "r²SCAN+rVV10": 0.87, "HSE06-D3(BJ)": 0.86, "rev-vdW-DF2": 0.76, "RPBE": 0.64, "ωB97M-V": 0.98}, {"member": "hfac", "note": "Cl* + Hhfac → hfac* + HCl. hfac is hexafluoroacetylacetonate. H goes to a bridging Cl of the same La atom. In r²SCAN+rVV10 this path's own products lie 0.2 eV above the saddle.", "r²SCAN+rVV10": 0.62, "HSE06-D3(BJ)": 0.61, "rev-vdW-DF2": 0.53, "RPBE": 0.44, "ωB97M-V": 0.71}], "agreement": {"margin": 0.03, "all methods but RPBE": {"on_each_member's_sign": {"agree": 4, "disagree": 0}, "on_each_pair's_order": {"agree": 6, "disagree": 0}}, "all methods": {"on_each_member's_sign": {"agree": 4, "disagree": 0}, "on_each_pair's_order": {"agree": 6, "disagree": 0}}, "HSE06-D3(BJ) against r²SCAN+rVV10": {"on_each_member's_sign": {"agree": 4, "disagree": 0}, "on_each_pair's_order": {"agree": 6, "disagree": 0}, "mean_difference": 0.005, "mean_absolute_difference_as_percent_of_the_mean_size": 3.2, "mean_absolute_difference_in_changes_between_members_as_percent_of_their_mean_size": 7.0}, "rev-vdW-DF2 against r²SCAN+rVV10": {"on_each_member's_sign": {"agree": 4, "disagree": 0}, "on_each_pair's_order": {"agree": 6, "disagree": 0}, "mean_difference": -0.0725, "mean_absolute_difference_as_percent_of_the_mean_size": 9.3, "mean_absolute_difference_in_changes_between_members_as_percent_of_their_mean_size": 9.0}, "ωB97M-V against r²SCAN+rVV10": {"on_each_member's_sign": {"agree": 4, "disagree": 0}, "on_each_pair's_order": {"agree": 6, "disagree": 0}, "mean_difference": 0.165, "mean_absolute_difference_as_percent_of_the_mean_size": 21.2, "mean_absolute_difference_in_changes_between_members_as_percent_of_their_mean_size": 20.4}, "RPBE against r²SCAN+rVV10": {"on_each_member's_sign": {"agree": 4, "disagree": 0}, "on_each_pair's_order": {"agree": 6, "disagree": 0}, "mean_difference": -0.16, "mean_absolute_difference_as_percent_of_the_mean_size": 20.6, "mean_absolute_difference_in_changes_between_members_as_percent_of_their_mean_size": 12.2}}}, {"quantity": "the largest rise on the whole way from the reactants to the products, any desorption included, in eV", "methods_and_checks": ["A model of a step in thermal atomic layer etching. Materials and reagents are varied systematically, so this pair needn't be a known or workable etch. A star marks what is bound to the surface. Each gas is the one written molecule, though some would condense or form dimers, as those of Al and Ga do strongly. Plane-wave PAW DFT on slabs in the DFT code, with no zero-point terms. A learned potential proposed the structures, r²SCAN+rVV10 converged them, and any other method is a single point on those. This sort missed our check against the temperatures at which chlorosilanes begin to exchange Cl for F on fluoride powders, which tests only an order. Over 14 cases, the path's highest point over the free reagent in r²SCAN+rVV10 put 16 of 22 like pairs (73%) in the measured order, where the mark was 75% and chance gives 50%. No other reagent or sort of surface was tested. Si(CH₃)₄, which doesn't react, lay above SiCl₄ on 5 of the 5 fluorides that have both values, where the mark was 5 of 6. No single step's measured barrier was found. RPBE has no dispersion term, so can put a state that dispersion binds, as it does a large adsorbed molecule, far too high. The methods' agreement is therefore also counted without it. A search with twice the effort and another seed led DFT to a highest saddle or a product over 0.1 eV lower in 8 of 28 repeated cases (by up to 1.19 eV), and to another sort of outcome in 3. On bare oxides alone, it found a lower one in 4 of 7. "], "members": [{"member": "HCOO", "note": "Cl* + HCOOH → HCOO* + HCl. H goes to a bridging Cl of the same La atom.", "r²SCAN+rVV10": 1.34, "HSE06-D3(BJ)": 1.4, "rev-vdW-DF2": 1.26, "RPBE": 1.23, "ωB97M-V": 1.49}, {"member": "I", "note": "Cl* + HI → I* + HCl. H goes to a bridging Cl of the same La atom. In r²SCAN+rVV10 this path's own products lie 0.1 eV above the saddle. Its own record lists a doubt.", "r²SCAN+rVV10": 0.46, "HSE06-D3(BJ)": 0.46, "rev-vdW-DF2": 0.41, "RPBE": 0.22, "ωB97M-V": 0.59}, {"member": "Me₂amd", "note": "Cl* + H(Me₂amd) → Me₂amd* + HCl. Me₂amd is N,N'-dimethylacetamidinate. H goes to a bridging Cl of the same La atom. In r²SCAN+rVV10 this path's own products lie 0.2 eV above the saddle. In r²SCAN+rVV10 another proposed path, which wasn't followed, has a saddle 0.3 eV lower. Its own record lists a doubt.", "r²SCAN+rVV10": 2.03, "HSE06-D3(BJ)": 2.03, "rev-vdW-DF2": 1.85, "RPBE": 1.66, "ωB97M-V": 2.1}, {"member": "acac", "note": "Cl* + Hacac → acac* + HCl. acac is acetylacetonate. H goes to a bridging Cl of the same La atom. In r²SCAN+rVV10 this path's own products lie 0.2 eV above the saddle. In r²SCAN+rVV10 another proposed path, which wasn't followed, has a saddle 0.3 eV lower. Its own record lists a doubt.", "r²SCAN+rVV10": 1.09, "HSE06-D3(BJ)": 1.09, "rev-vdW-DF2": 0.96, "RPBE": 0.64, "ωB97M-V": 1.19}, {"member": "hfac", "note": "Cl* + Hhfac → hfac* + HCl. hfac is hexafluoroacetylacetonate. H goes to a bridging Cl of the same La atom. In r²SCAN+rVV10 this path's own products lie 0.2 eV above the saddle.", "r²SCAN+rVV10": 0.78, "HSE06-D3(BJ)": 0.77, "rev-vdW-DF2": 0.67, "RPBE": 0.7, "ωB97M-V": 0.86}], "agreement": {"margin": 0.03, "all methods but RPBE": {"on_each_member's_sign": {"agree": 5, "disagree": 0}, "on_each_pair's_order": {"agree": 10, "disagree": 0}}, "all methods": {"on_each_member's_sign": {"agree": 5, "disagree": 0}, "on_each_pair's_order": {"agree": 9, "disagree": 1}}, "HSE06-D3(BJ) against r²SCAN+rVV10": {"on_each_member's_sign": {"agree": 5, "disagree": 0}, "on_each_pair's_order": {"agree": 10, "disagree": 0}, "mean_difference": 0.01, "mean_absolute_difference_as_percent_of_the_mean_size": 1.2, "mean_absolute_difference_in_changes_between_members_as_percent_of_their_mean_size": 3.8}, "rev-vdW-DF2 against r²SCAN+rVV10": {"on_each_member's_sign": {"agree": 5, "disagree": 0}, "on_each_pair's_order": {"agree": 10, "disagree": 0}, "mean_difference": -0.11, "mean_absolute_difference_as_percent_of_the_mean_size": 9.6, "mean_absolute_difference_in_changes_between_members_as_percent_of_their_mean_size": 8.4}, "ωB97M-V against r²SCAN+rVV10": {"on_each_member's_sign": {"agree": 5, "disagree": 0}, "on_each_pair's_order": {"agree": 10, "disagree": 0}, "mean_difference": 0.106, "mean_absolute_difference_as_percent_of_the_mean_size": 9.3, "mean_absolute_difference_in_changes_between_members_as_percent_of_their_mean_size": 5.7}, "RPBE against r²SCAN+rVV10": {"on_each_member's_sign": {"agree": 5, "disagree": 0}, "on_each_pair's_order": {"agree": 9, "disagree": 1}, "mean_difference": -0.25, "mean_absolute_difference_as_percent_of_the_mean_size": 21.9, "mean_absolute_difference_in_changes_between_members_as_percent_of_their_mean_size": 27.0}}}, {"quantity": "the saddle's energy from the gas, in eV", "methods_and_checks": ["A model of a step in thermal atomic layer etching. Materials and reagents are varied systematically, so this pair needn't be a known or workable etch. A star marks what is bound to the surface. Each gas is the one written molecule, though some would condense or form dimers, as those of Al and Ga do strongly. Plane-wave PAW DFT on slabs in the DFT code, with no zero-point terms. A learned potential proposed the structures, r²SCAN+rVV10 converged them, and any other method is a single point on those. This sort missed our check against the temperatures at which chlorosilanes begin to exchange Cl for F on fluoride powders, which tests only an order. Over 14 cases, the path's highest point over the free reagent in r²SCAN+rVV10 put 16 of 22 like pairs (73%) in the measured order, where the mark was 75% and chance gives 50%. No other reagent or sort of surface was tested. Si(CH₃)₄, which doesn't react, lay above SiCl₄ on 5 of the 5 fluorides that have both values, where the mark was 5 of 6. No single step's measured barrier was found. RPBE has no dispersion term, so can put a state that dispersion binds, as it does a large adsorbed molecule, far too high. The methods' agreement is therefore also counted without it. A search with twice the effort and another seed led DFT to a highest saddle or a product over 0.1 eV lower in 8 of 28 repeated cases (by up to 1.19 eV), and to another sort of outcome in 3. On bare oxides alone, it found a lower one in 4 of 7. "], "members": [{"member": "HCOO", "note": "Cl* + HCOOH → HCOO* + HCl. H goes to a bridging Cl of the same La atom.", "r²SCAN+rVV10": 0.21, "HSE06-D3(BJ)": 0.32, "rev-vdW-DF2": 0.26, "RPBE": 0.75, "ωB97M-V": 0.35}, {"member": "I", "note": "Cl* + HI → I* + HCl. H goes to a bridging Cl of the same La atom. In r²SCAN+rVV10 this path's own products lie 0.1 eV above the saddle. Its own record lists a doubt. Its saddle is very loose, or another motion's.", "r²SCAN+rVV10": -0.16, "HSE06-D3(BJ)": -0.27, "rev-vdW-DF2": -0.12, "RPBE": 0.22, "ωB97M-V": 0.1}, {"member": "Me₂amd", "note": "No reliable value was found."}, {"member": "acac", "note": "Cl* + Hacac → acac* + HCl. acac is acetylacetonate. H goes to a bridging Cl of the same La atom. In r²SCAN+rVV10 this path's own products lie 0.2 eV above the saddle. In r²SCAN+rVV10 another proposed path, which wasn't followed, has a saddle 0.3 eV lower. Its own record lists a doubt.", "r²SCAN+rVV10": -0.45, "HSE06-D3(BJ)": -0.48, "rev-vdW-DF2": -0.42, "RPBE": 0.5, "ωB97M-V": -0.5}, {"member": "hfac", "note": "Cl* + Hhfac → hfac* + HCl. hfac is hexafluoroacetylacetonate. H goes to a bridging Cl of the same La atom. In r²SCAN+rVV10 this path's own products lie 0.2 eV above the saddle.", "r²SCAN+rVV10": -0.35, "HSE06-D3(BJ)": -0.3, "rev-vdW-DF2": -0.27, "RPBE": 0.7, "ωB97M-V": -0.37}], "agreement": {"margin": 0.03, "all methods but RPBE": {"on_each_member's_sign": {"agree": 3, "disagree": 1}, "on_each_pair's_order": {"agree": 5, "disagree": 0, "too_close_to_tell": 1}}, "all methods": {"on_each_member's_sign": {"agree": 1, "disagree": 3}, "on_each_pair's_order": {"agree": 4, "disagree": 2}}, "HSE06-D3(BJ) against r²SCAN+rVV10": {"on_each_member's_sign": {"agree": 4, "disagree": 0}, "on_each_pair's_order": {"agree": 5, "disagree": 0, "too_close_to_tell": 1}, "mean_difference": 0.005, "mean_absolute_difference_as_percent_of_the_mean_size": 25.6, "mean_absolute_difference_in_changes_between_members_as_percent_of_their_mean_size": 34.1}, "rev-vdW-DF2 against r²SCAN+rVV10": {"on_each_member's_sign": {"agree": 4, "disagree": 0}, "on_each_pair's_order": {"agree": 6, "disagree": 0}, "mean_difference": 0.05, "mean_absolute_difference_as_percent_of_the_mean_size": 17.1, "mean_absolute_difference_in_changes_between_members_as_percent_of_their_mean_size": 7.4}, "ωB97M-V against r²SCAN+rVV10": {"on_each_member's_sign": {"agree": 3, "disagree": 1}, "on_each_pair's_order": {"agree": 6, "disagree": 0}, "mean_difference": 0.0825, "mean_absolute_difference_as_percent_of_the_mean_size": 40.2, "mean_absolute_difference_in_changes_between_members_as_percent_of_their_mean_size": 50.2}, "RPBE against r²SCAN+rVV10": {"on_each_member's_sign": {"agree": 1, "disagree": 3}, "on_each_pair's_order": {"agree": 4, "disagree": 2}, "mean_difference": 0.73, "mean_absolute_difference_as_percent_of_the_mean_size": 249.6, "mean_absolute_difference_in_changes_between_members_as_percent_of_their_mean_size": 111.5}}}, {"quantity": "the adsorption energy, in eV", "methods_and_checks": ["A model of a step in thermal atomic layer etching. Materials and reagents are varied systematically, so this pair needn't be a known or workable etch. A star marks what is bound to the surface. Each gas is the one written molecule, though some would condense or form dimers, as those of Al and Ga do strongly. Plane-wave PAW DFT on slabs in the DFT code, with no zero-point terms. A learned potential proposed the structures, r²SCAN+rVV10 converged them, and any other method is a single point on those. This sort missed our check against the temperatures at which chlorosilanes begin to exchange Cl for F on fluoride powders, which tests only an order. Over 14 cases, the path's highest point over the free reagent in r²SCAN+rVV10 put 16 of 22 like pairs (73%) in the measured order, where the mark was 75% and chance gives 50%. No other reagent or sort of surface was tested. Si(CH₃)₄, which doesn't react, lay above SiCl₄ on 5 of the 5 fluorides that have both values, where the mark was 5 of 6. No single step's measured barrier was found. RPBE has no dispersion term, so can put a state that dispersion binds, as it does a large adsorbed molecule, far too high. The methods' agreement is therefore also counted without it. A search with twice the effort and another seed led DFT to a highest saddle or a product over 0.1 eV lower in 8 of 28 repeated cases (by up to 1.19 eV), and to another sort of outcome in 3. On bare oxides alone, it found a lower one in 4 of 7. "], "members": [{"member": "HCOO", "note": "Cl* + HCOOH → HCOO* + HCl.", "r²SCAN+rVV10": -1.12, "HSE06-D3(BJ)": -1.08, "rev-vdW-DF2": -1.01, "RPBE": -0.48, "ωB97M-V": -1.14}, {"member": "I", "note": "Cl* + HI → I* + HCl. Its own record lists a doubt.", "r²SCAN+rVV10": -0.44, "HSE06-D3(BJ)": -0.53, "rev-vdW-DF2": -0.39, "RPBE": 0.06, "ωB97M-V": -0.49}, {"member": "Me₂amd", "note": "Cl* + H(Me₂amd) → Me₂amd* + HCl. Me₂amd is N,N'-dimethylacetamidinate. Its own record lists a doubt.", "r²SCAN+rVV10": -1.5, "HSE06-D3(BJ)": -1.51, "rev-vdW-DF2": -1.36, "RPBE": -0.31, "ωB97M-V": -1.56}, {"member": "acac", "note": "Cl* + Hacac → acac* + HCl. acac is acetylacetonate. Its own record lists a doubt.", "r²SCAN+rVV10": -1.32, "HSE06-D3(BJ)": -1.35, "rev-vdW-DF2": -1.18, "RPBE": -0.14, "ωB97M-V": -1.48}, {"member": "hfac", "note": "Cl* + Hhfac → hfac* + HCl. hfac is hexafluoroacetylacetonate.", "r²SCAN+rVV10": -0.98, "HSE06-D3(BJ)": -0.9, "rev-vdW-DF2": -0.8, "RPBE": 0.26, "ωB97M-V": -1.08}], "agreement": {"margin": 0.03, "all methods but RPBE": {"on_each_member's_sign": {"agree": 5, "disagree": 0}, "on_each_pair's_order": {"agree": 10, "disagree": 0}}, "all methods": {"on_each_member's_sign": {"agree": 3, "disagree": 2}, "on_each_pair's_order": {"agree": 7, "disagree": 3}}, "HSE06-D3(BJ) against r²SCAN+rVV10": {"on_each_member's_sign": {"agree": 5, "disagree": 0}, "on_each_pair's_order": {"agree": 10, "disagree": 0}, "mean_difference": -0.002, "mean_absolute_difference_as_percent_of_the_mean_size": 4.7, "mean_absolute_difference_in_changes_between_members_as_percent_of_their_mean_size": 16.7}, "rev-vdW-DF2 against r²SCAN+rVV10": {"on_each_member's_sign": {"agree": 5, "disagree": 0}, "on_each_pair's_order": {"agree": 10, "disagree": 0}, "mean_difference": 0.124, "mean_absolute_difference_as_percent_of_the_mean_size": 11.6, "mean_absolute_difference_in_changes_between_members_as_percent_of_their_mean_size": 11.8}, "ωB97M-V against r²SCAN+rVV10": {"on_each_member's_sign": {"agree": 5, "disagree": 0}, "on_each_pair's_order": {"agree": 10, "disagree": 0}, "mean_difference": -0.078, "mean_absolute_difference_as_percent_of_the_mean_size": 7.3, "mean_absolute_difference_in_changes_between_members_as_percent_of_their_mean_size": 13.4}, "RPBE against r²SCAN+rVV10": {"on_each_member's_sign": {"agree": 3, "disagree": 2}, "on_each_pair's_order": {"agree": 7, "disagree": 3}, "mean_difference": 0.95, "mean_absolute_difference_as_percent_of_the_mean_size": 88.6, "mean_absolute_difference_in_changes_between_members_as_percent_of_their_mean_size": 82.5}}}, {"quantity": "the reaction energy, in eV", "methods_and_checks": ["A model of a step in thermal atomic layer etching. Materials and reagents are varied systematically, so this pair needn't be a known or workable etch. A star marks what is bound to the surface. Each gas is the one written molecule, though some would condense or form dimers, as those of Al and Ga do strongly. Plane-wave PAW DFT on slabs in the DFT code, with no zero-point terms. A learned potential proposed the structures, r²SCAN+rVV10 converged them, and any other method is a single point on those. This sort missed our check against the temperatures at which chlorosilanes begin to exchange Cl for F on fluoride powders, which tests only an order. Over 14 cases, the path's highest point over the free reagent in r²SCAN+rVV10 put 16 of 22 like pairs (73%) in the measured order, where the mark was 75% and chance gives 50%. No other reagent or sort of surface was tested. Si(CH₃)₄, which doesn't react, lay above SiCl₄ on 5 of the 5 fluorides that have both values, where the mark was 5 of 6. No single step's measured barrier was found. RPBE has no dispersion term, so can put a state that dispersion binds, as it does a large adsorbed molecule, far too high. The methods' agreement is therefore also counted without it. A search with twice the effort and another seed led DFT to a highest saddle or a product over 0.1 eV lower in 8 of 28 repeated cases (by up to 1.19 eV), and to another sort of outcome in 3. On bare oxides alone, it found a lower one in 4 of 7. "], "members": [{"member": "HCOO", "note": "Cl* + HCOOH → HCOO* + HCl.", "r²SCAN+rVV10": -0.33, "HSE06-D3(BJ)": -0.27, "rev-vdW-DF2": -0.31, "RPBE": -0.16, "ωB97M-V": -0.33}, {"member": "I", "note": "Cl* + HI → I* + HCl. Its own record lists a doubt.", "r²SCAN+rVV10": -0.05, "HSE06-D3(BJ)": -0.18, "rev-vdW-DF2": -0.02, "RPBE": 0.03, "ωB97M-V": -0.06}, {"member": "Me₂amd", "note": "Cl* + H(Me₂amd) → Me₂amd* + HCl. Me₂amd is N,N'-dimethylacetamidinate. Its own record lists a doubt.", "r²SCAN+rVV10": 0.53, "HSE06-D3(BJ)": 0.52, "rev-vdW-DF2": 0.49, "RPBE": 1.13, "ωB97M-V": 0.46}, {"member": "acac", "note": "Cl* + Hacac → acac* + HCl. acac is acetylacetonate. Its own record lists a doubt.", "r²SCAN+rVV10": -0.23, "HSE06-D3(BJ)": -0.26, "rev-vdW-DF2": -0.22, "RPBE": 0.14, "ωB97M-V": -0.28}, {"member": "hfac", "note": "Cl* + Hhfac → hfac* + HCl. hfac is hexafluoroacetylacetonate.", "r²SCAN+rVV10": -0.2, "HSE06-D3(BJ)": -0.13, "rev-vdW-DF2": -0.13, "RPBE": 0.35, "ωB97M-V": -0.21}], "agreement": {"margin": 0.03, "all methods but RPBE": {"on_each_member's_sign": {"agree": 4, "disagree": 0, "too_close_to_tell": 1}, "on_each_pair's_order": {"agree": 7, "disagree": 1, "too_close_to_tell": 2}}, "all methods": {"on_each_member's_sign": {"agree": 2, "disagree": 2, "too_close_to_tell": 1}, "on_each_pair's_order": {"agree": 6, "disagree": 2, "too_close_to_tell": 2}}, "HSE06-D3(BJ) against r²SCAN+rVV10": {"on_each_member's_sign": {"agree": 5, "disagree": 0}, "on_each_pair's_order": {"agree": 7, "disagree": 1, "too_close_to_tell": 2}, "mean_difference": -0.008, "mean_absolute_difference_as_percent_of_the_mean_size": 22.4, "mean_absolute_difference_in_changes_between_members_as_percent_of_their_mean_size": 25.8}, "rev-vdW-DF2 against r²SCAN+rVV10": {"on_each_member's_sign": {"agree": 4, "disagree": 0, "too_close_to_tell": 1}, "on_each_pair's_order": {"agree": 9, "disagree": 0, "too_close_to_tell": 1}, "mean_difference": 0.018, "mean_absolute_difference_as_percent_of_the_mean_size": 12.7, "mean_absolute_difference_in_changes_between_members_as_percent_of_their_mean_size": 12.6}, "ωB97M-V against r²SCAN+rVV10": {"on_each_member's_sign": {"agree": 5, "disagree": 0}, "on_each_pair's_order": {"agree": 9, "disagree": 0, "too_close_to_tell": 1}, "mean_difference": -0.028, "mean_absolute_difference_as_percent_of_the_mean_size": 10.4, "mean_absolute_difference_in_changes_between_members_as_percent_of_their_mean_size": 9.5}, "RPBE against r²SCAN+rVV10": {"on_each_member's_sign": {"agree": 2, "disagree": 2, "too_close_to_tell": 1}, "on_each_pair's_order": {"agree": 7, "disagree": 2, "too_close_to_tell": 1}, "mean_difference": 0.354, "mean_absolute_difference_as_percent_of_the_mean_size": 132.1, "mean_absolute_difference_in_changes_between_members_as_percent_of_their_mean_size": 74.7}}}]}